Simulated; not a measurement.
{"formula": "CsCoVF6", "space_group": "P-1", "property": "magnetic ordering temperature, exchange couplings and magnons", "method": {"name": "r²SCAN+U (U = 2.3 eV on Co and 1 eV on V) fit to collinear orders' energies, with a classical Monte Carlo", "program": "The DFT code and UppASD 6.0.2", "known_error": "On oxides and fluorides with a U it was mostly too low, and came within a quarter of the measured ordering temperature for 7 of 9 in our first test but only 1 of 11 in a second, where it gave 0.1 to 2 times the measured one, and it was far too high for a ferromagnetic iodide."}, "notes": ["These values belong to the calculated collinear order, which may well not be the real one, and another order would have others.", "The couplings are from the energies of collinear orders, with the relaxed crystal held. 12 runs were made, in cells of up to 36 atoms. The k-meshes have 18 to 27 points.", "The Curie–Weiss temperature is much rougher than an ordering temperature, and can have the wrong sign where couplings compete.", "A coupling's neighbours are the number of such pairs that an atom of its first site has, on average.", "With a U the couplings and magnons may still be too strong. Classical spins order too low, which can hide that in the temperature.", "An element's sites are numbered as they come in the structure.", "The remaining notes are on the crystal's structure and ground state.", "The crystal's structure is within 0.1 Å of space group C2/m.", "In our tests on five chlorides and bromides, the gap in r²SCAN with a U was up to 1.5 eV too narrow. We have tested no fluoride, whose gap may be several eV too narrow.", "r²SCAN+U can choose the wrong magnetic order, or give one to a crystal that really has none.", "With a U, an order of the d orbitals can distort a crystal far more than it really does."], "caution": "Some of these results are doubtful; see the notes after them.", "values": {"curie_temperature_K": null, "mean_field_temperature_K": 20, "curie_weiss_temperature_K": -39, "model_keeps_the_order": true, "magnon_bandwidth_meV": 5.6, "mean_spins_with_what_they_induce_μB": {"Co2": 3.0, "Co1": 3.0, "V1": 2.0, "V2": 2.0}, "chief_couplings": [{"pair": "Co2–Co1", "distance_Å": 3.67, "neighbours": 2, "spins": "opposed", "J_meV": -2.56}, {"pair": "Co1–V2", "distance_Å": 3.69, "neighbours": 2, "spins": "opposed", "J_meV": -1.61}, {"pair": "Co1–V1", "distance_Å": 3.69, "neighbours": 2, "spins": "parallel", "J_meV": -1.61}, {"pair": "Co2–V1", "distance_Å": 3.7, "neighbours": 2, "spins": "opposed", "J_meV": -1.84}, {"pair": "Co2–V2", "distance_Å": 3.7, "neighbours": 2, "spins": "parallel", "J_meV": -1.49}, {"pair": "V1–V2", "distance_Å": 3.74, "neighbours": 2, "spins": "opposed", "J_meV": -0.99}]}, "structure": {"cell": {"a": 7.337, "b": 7.37, "c": 7.373, "alpha": 61, "beta": 60.37, "gamma": 60.49}, "sites": [["Cs", "2i", 0.3744, 0.371, 0.375], ["Co", "1a", 0, 0, 0], ["Co", "1d", 0.5, 0, 0], ["V", "1b", 0, 0, 0.5], ["V", "1c", 0, 0.5, 0], ["F", "2i", 0.0547, 0.0832, 0.6724], ["F", "2i", 0.0586, 0.6714, 0.081], ["F", "2i", 0.0748, 0.6851, 0.6849], ["F", "2i", 0.3089, 0.3266, 0.9324], ["F", "2i", 0.3094, 0.9348, 0.3275], ["F", "2i", 0.3239, 0.9278, 0.9229]], "relaxed_in": "r²SCAN+U (U = 2.3 eV on Co and 1 eV on V)", "starting_structure": "a calculated one from the Alexandria database"}, "ground_state": {"method": "r²SCAN+U", "program": "dft", "energy_above_hull_meV_per_atom": 0, "magnetic_order": "ferrimagnetic", "kind_of_order_is_decided_in_this_method": false}, "notes_on_the_results": {"notes": ["They are fitted to E = −Σ J e·e over pairs of unit vectors, so a positive J favours parallel spins. There are 7 couplings, out to 6.4 Å, which take in those of longer bonds. Of the couplings, 1 is too small to tell from none, and taken as none. The fit has no separate term for 2 bonds within that reach, the shortest at 6.35 Å, so their couplings are either missing or taken in by others. The fit misses the energies by 0.04 meV per spin, where those energies span 7.1 meV per spin.", "All of one atom's couplings add up to: Co2 +5.83, Co1 +5.13, V1 +2.45, V2 +2.20 meV. In such a sum each counts as positive where it favours this order. In the model, parallel spins lie 7.0 meV per spin above this order, with the structure held.", "In the model this order is stable against every small turn, so no spiral, canting or other order lies lower.", "In a classical Monte Carlo (UppASD) it orders at 2.5 K, against 20 K in mean field. Many other orders have almost the same energy, and the order in which the simulated sample began may only be frozen in, so the Monte Carlo's figure is an upper bound.", "The magnons are from linear spin-wave theory without anisotropy, and a softer mode lies below the long waves, so no speed is given for them.", "With the same couplings, quantum spins that all had one S would have mean-field and Curie–Weiss temperatures (S + 1)/S times as large as these classical ones. But the model's moments differ in size, and if the real spins do too, no such factor holds.", "The remaining notes are on the crystal's structure and ground state.", "The crystal's relaxation began in space group Imma with 18 atoms in the primitive cell, and didn't keep that symmetry.", "The magnetic order is undecided, since the lowest states are too close to rank with confidence. Its opposed Co and V moments are equal, as in an antiferromagnet, and it counts as ferrimagnetic only because no symmetry relates their sites."]}, "run_times": {"this_property": ["r²SCAN+U single point, 8 runs (18 atoms, 3×3×3 k-mesh, spin-polarised): 25 to 53 s each on 4 vCPUs (Intel Xeon), summing to 5.4 min.", "r²SCAN+U single point, 4 runs (36 atoms, 18 k-points, spin-polarised): 17 to 49 s each on 16 vCPUs, summing to 2.2 min.", "UppASD, classical Heisenberg Monte Carlo temperature scan with the model's ground state and spin waves (4 spins and 12 couplings per cell, supercells of some thousands of spins): 26 s on 16 vCPUs (AMD EPYC).", "Together these used 64 vCPU-minutes."]}}